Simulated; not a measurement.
{"formula": "Hf6Ni16Ge7", "space_group": "Fm-3m", "property": "optical response and colour of a metal", "method": {"name": "r²SCAN", "program": "dft", "known_error": "In our tests on 21 metals, its reflectance near 633 nm missed the measured one by 4 percentage points in the median, but by 19 to 28 in copper, TiN and AuAl₂, and in an earlier test by 38 in VN."}, "notes": ["The spectrum is that of independent particles, without local fields or spin–orbit coupling. The free electrons' damping isn't calculated, but taken as 0.1 eV. The transitions between bands are smeared by 0.1 eV, and their lifetimes, which would smooth peaks and dips, are left out.", "A reflectance is a flat surface's at normal incidence, and the colour is that of its mirror reflection in daylight. They and ε are means over polarisations. The film is free-standing and has that mean ε, and the sunlight is AM1.5G. The sphere is far smaller than the wavelength, and a value for a range is a mean over photon energy.", "The lowest plasmon is taken as the first energy at which ε₁ rises through zero with an ε₂ under 2, or under 5 if that zero is sharp. The strongest peak of energy loss can lie far higher. Over 8 eV ε₁ often grazes zero, so the plasmon can be many eV wide, and another zero could have counted. Its energy hasn't been tested against measurement."], "structure": {"cell": {"a": 11.504}, "sites": [["Hf", "24e", 0.2948, 0, 0], ["Ni", "32f", 0.1185, 0.1185, 0.1185], ["Ni", "32f", 0.3316, 0.3316, 0.3316], ["Ge", "4a", 0, 0, 0], ["Ge", "24d", 0, 0.25, 0.25]], "relaxed_in": "r²SCAN", "starting_structure": "a calculated one from the Materials Project"}, "values": {"unscreened_plasma_energy_of_free_electrons_eV": 2.2, "lowest_plasmon_eV": 19.05, "interband_onset_eV": null, "reflectance_percent": {"450 nm": 48, "550 nm": 54, "633 nm": 58, "650 nm": 58}, "permittivity_at_633_nm": {"ε1": -1.8, "ε2": 25}, "interband_ε2": {"0.5 eV": 110, "0.75 eV": 61, "1 eV": 39, "1.25 eV": 22, "1.5 eV": 18, "2 eV": 23, "3 eV": 13, "5 eV": 8.4}, "plasmonic_quality_−ε1/ε2_at_633_nm": 0.07, "colour_CIELAB": {"L*": 79, "a*": 0, "b*": 6, "C*": 6}, "sunlight_absorbed_by_an_opaque_piece_percent": 42, "daylight_through_a_10_nm_film_percent": 23, "absorption_of_a_small_sphere_in_water_um2_per_um3": {"400 to 700 nm": 16, "700 to 1350 nm": 5.9}, "mean_interband_ε2_from_800_to_2500_nm": 44}, "ground_state": {"method": "r²SCAN", "program": "dft", "energy_above_hull_meV_per_atom": 0, "magnetic_order": "none"}, "notes_on_the_results": {"notes": ["The mean ε₁ first rises through zero at 1.53 eV, but with an ε₂ of 18 that is too damped to count as a plasmon. The lowest zero that is sharp, or has little loss, is the plasmon at 19.05 eV.", "Up to 8 eV, the mean ε₂ of the transitions between bands has a local peak of 27 at 1.9 eV. It is already over 1 at 0.3 eV, the lowest energy that is looked at, so no onset is given. A clear window, in which it stays under 1 just above the plasmon, is looked for only where the plasmon lies under 5 eV.", "Between 0.5 and 5 eV, a small sphere of it in water absorbs with its most prominent peak at 1.56 eV, where its cross-section for each volume is 9.0 μm² per μm³ and ε is 1.3 + 17i. By 5 eV that cross-section has risen further, to 54. The sphere's plasmon needs ε₁ near −3.5 and a small ε₂."]}, "run_times": {"this_property": ["r²SCAN single point with independent-particle optics (29 atoms, 6×6×6 k-mesh, 501 bands, k·p interpolation between the k-points): 3.0 min on 4 vCPUs (AMD EPYC)."]}}